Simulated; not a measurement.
{"formula": "VPt9Sn2", "space_group": "P4/mmm", "property": "electric field gradients and quadrupole couplings", "method": {"name": "r²SCAN", "program": "dft", "known_error": "These runs use the DFT code's usual PAW data, as the ground state did."}, "notes": ["The gradients are for atoms at rest. Vzz is the tensor's principal value of largest size. A coupling is the size of eQVzz/h, for the isotope's tabulated quadrupole moment Q (Stone, IAEA, INDC(NDS)-0833, 2021). A site's number counts its element's sites in the structure's order.", "Spin–orbit coupling is left out, which can move the gradients at and beside Pt and Sn. In our tests it moved some heavy elements' by next to nothing, and Bi's in Bi₂Se₃ by over half.", "The gradients are those of the magnetic state, whose order, uneven filling of the orbitals or slight distortion can give a site a gradient or an asymmetry that the structure's symmetry forbids. Where it makes a site's atoms differ, the largest is given. An NQR line leaves out the hyperfine field of that order, which would split it.", "The remaining notes are on the crystal's structure and ground state.", "r²SCAN can give a metal moments that are too large, or that the real one lacks, and can choose the wrong order."], "caution": "Some of these results are doubtful; see the notes after them.", "structure": {"cell": {"a": 3.977, "c": 11.999}, "sites": [["V", "1a", 0, 0, 0], ["Pt", "1c", 0.5, 0.5, 0], ["Pt", "2e", 0, 0.5, 0.5], ["Pt", "2h", 0.5, 0.5, 0.3296], ["Pt", "4i", 0, 0.5, 0.157], ["Sn", "2g", 0, 0, 0.3294]], "relaxed_in": "r²SCAN", "starting_structure": "a calculated one, made by putting other elements into a structure from the Materials Project or the Crystallography Open Database and relaxing it with the learned potential PET-OMat"}, "values": {"sites": {"V": {"Vzz_1e21_V_per_m2": -3.34, "asymmetry": 0.0, "isotope": "51V", "quadrupole_coupling_size_MHz": 4.2, "highest_NQR_line_MHz": 0.9}, "Pt1": {"Vzz_1e21_V_per_m2": -8.68, "asymmetry": 0.0, "Vzz_axis": "along c"}, "Pt2": {"Vzz_1e21_V_per_m2": -17.1, "asymmetry": 0.15, "Vzz_axis": "at right angles to c"}, "Pt3": {"Vzz_1e21_V_per_m2": -16.3, "asymmetry": 0.0, "Vzz_axis": "along c"}, "Pt4": {"Vzz_1e21_V_per_m2": -12.8, "asymmetry": 0.08, "Vzz_axis": "at right angles to c"}, "Sn": {"Vzz_1e21_V_per_m2": 1.61, "asymmetry": 0.0}}}, "ground_state": {"method": "r²SCAN", "program": "dft", "energy_above_hull_meV_per_atom": 4, "magnetic_order": "ferromagnetic", "kind_of_order_is_decided_in_this_method": false}, "notes_on_the_results": {"notes": ["By Löwdin's projections in the DFT code, Pt2's d orbitals hold 9.07 electrons, and dxy + dx²−y² − (dxz + dyz)/2 − dz² is 0.00, with z along the axis of Vzz; Pt3's d orbitals hold 9.08 electrons, and dxy + dx²−y² − (dxz + dyz)/2 − dz² is 0.00, with z along the axis of Vzz; Pt4's d orbitals hold 9.02 electrons, and dxy + dx²−y² − (dxz + dyz)/2 − dz² is +0.02, with z along the axis of Vzz. These counts move charge from anions to cations, so they compare only between sites with like neighbours, and to about 0.03 electron. A positive imbalance makes Vzz more positive, but uneven p orbitals, which aren't counted, often outweigh it.", "The gradient at Pt1, Pt2, Pt3 and Pt4 is what is left of large parts that cancel.", "At V and Sn, a coarser mesh of k-points may change the gradient by up to a quarter, or by 0.04 × 10²¹ V/m² where it is small.", "We haven't compared a gradient at Pt1, Pt2, Pt3 and Pt4 with measurement, so the known error doesn't cover it.", "The remaining notes are on the crystal's structure and ground state.", "The magnetic order is undecided, since the lowest states are too close to rank with confidence."]}, "run_times": {"this_property": ["r²SCAN single point with electric field gradients (12 atoms, 972 k-points, spin-polarised): 46 s on 16 vCPUs (Intel Xeon).", "r²SCAN single point with electric field gradients on a coarser k-mesh as a check (12 atoms, 486 k-points, spin-polarised): 3.6 min on 4 vCPUs (Intel Xeon).", "r²SCAN single point (12 atoms, 648 k-points, spin-polarised): 41 s on 16 vCPUs (AMD EPYC).", "Together these used 38 vCPU-minutes."]}}